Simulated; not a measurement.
{"formula": "Ag3SeO3F3", "space_group": "R3", "property": "phonon spectrum", "method": {"name": "harmonic phonons by finite displacements in r²SCAN", "program": "The DFT code for the forces and phonopy 4.13 for the interpolation, with our own scripts for the force constants and sums", "known_error": "In our tests on crystals that r²SCAN makes metals without moments, the entropy at 298 K was typically 2% from the measured one and at worst 13% too low (13 crystals), the highest optical frequency at Γ, without any longitudinal shift, typically 4% and at worst 14% (14), and the zone's boundary wasn't tested."}, "notes": ["The force constants are from frozen waves at 4 distinct wavevectors, on a superlattice that is at least 11 Å across. The softest waves were calculated again with more k-points.", "The electrons are smeared by 0.15 eV, which weakens any anomaly that comes from the Fermi surface.", "The sums over the modes are given whether or not the crystal survives to each temperature, and leave out anharmonicity, thermal expansion and the electrons' part.", "The k-points can move a metal's low modes far: in our tests a denser mesh raised one by half in one metal, and made a large imaginary one real in another.", "An instability that the Fermi surface causes between the calculated wavevectors could be missed, as could a weak one to a uniform strain.", "The Debye temperature is that of a Debye spectrum with the same mean frequency, and can lie far from the usual one, which rests on the sound waves.", "The dispersion's lines are in the reciprocal axes of the conventional cell, and run from Γ up to the wave that doubles the primitive cell. A point with * is interpolated, which is least sure for the lowest branches, and can make a real mode imaginary.", "Wavevectors q are in the reciprocal axes of the conventional cell.", "The remaining notes are on the crystal's structure and ground state.", "r²SCAN puts Cu's and Ag's filled d levels too high, so such a compound's gap is typically 0.8 to 1.5 eV too narrow, and can close."], "caution": "Some of these results are doubtful; see the notes after them.", "values": {"has_imaginary_modes": null, "highest_frequency_cm-1": 722, "optical_frequencies_at_gamma_cm-1": [44, 44, 48, 62, 92, 92, 105, 110, 110, 156, 156, 187, 196, 196, 220, 245, 245, 293, 321, 354, 354, 380, 419, 419, 695, 702, 702], "frequencies_at_zone_boundary_cm-1": {"q = (1/2, 0, 1/2)": [15, 34, 39, 40, 44, 70, 79, 84, 93, 112, 113, 124, 146, 153, 192, 215, 222, 224, 252, 275, 286, 316, 352, 359, 382, 422, 424, 698, 702, 722], "q = (0, 0, 3/2)": [20, 20, 41, 46, 46, 48, 90, 98, 98, 114, 114, 115, 140, 140, 185, 218, 218, 254, 254, 272, 304, 319, 350, 350, 404, 417, 417, 702, 703, 703], "q = (0, 1/2, 1)": [32, 34, 38, 46, 57, 63, 72, 79, 84, 95, 120, 129, 163, 167, 180, 206, 224, 235, 257, 279, 297, 315, 354, 356, 390, 420, 423, 702, 706, 719]}, "dispersion_cm-1": {"(ζ, 0, 0)": {"ζ = 0": [0, 0, 0, 44, 44, 48, 62, 92, 92, 105, 110, 110, 156, 156, 187, 196, 196, 220, 245, 245, 293, 321, 354, 354, 380, 419, 419, 695, 702, 702], "ζ = 3/4*": [21, 30, 40, 45, 49, 59, 73, 93, 98, 110, 114, 120, 143, 156, 186, 209, 222, 238, 252, 273, 297, 317, 350, 355, 394, 419, 421, 699, 703, 713], "ζ = 3/2": [32, 34, 38, 46, 57, 63, 72, 79, 84, 95, 120, 129, 163, 167, 180, 206, 224, 235, 257, 279, 297, 315, 354, 356, 390, 420, 423, 702, 706, 719]}, "(ζ, ζ, 0)": {"ζ = 0": [0, 0, 0, 44, 44, 48, 62, 92, 92, 105, 110, 110, 156, 156, 187, 196, 196, 220, 245, 245, 293, 321, 354, 354, 380, 419, 419, 695, 702, 702], "ζ = 1/3*": [15, 37, 42, 47, 56, 65, 73, 85, 96, 99, 113, 121, 154, 167, 186, 211, 223, 232, 258, 273, 291, 315, 352, 358, 386, 420, 426, 701, 706, 720], "ζ = 1/2": [32, 34, 38, 46, 57, 63, 72, 79, 84, 95, 120, 129, 163, 167, 180, 206, 224, 235, 257, 279, 297, 315, 354, 356, 390, 420, 423, 702, 706, 719]}, "(0, 0, ζ)": {"ζ = 0": [0, 0, 0, 44, 44, 48, 62, 92, 92, 105, 110, 110, 156, 156, 187, 196, 196, 220, 245, 245, 293, 321, 354, 354, 380, 419, 419, 695, 702, 702], "ζ = 3/4*": [24, 27, 35, 42, 45, 46, 76, 93, 96, 111, 112, 113, 145, 146, 187, 203, 215, 243, 246, 256, 298, 320, 348, 356, 392, 418, 419, 698, 701, 703], "ζ = 3/2": [20, 20, 41, 46, 46, 48, 90, 98, 98, 114, 114, 115, 140, 140, 185, 218, 218, 254, 254, 272, 304, 319, 350, 350, 404, 417, 417, 702, 703, 703]}}, "density_of_states": {"bin_width_cm-1": 40, "percent_of_modes": [9, 14, 15, 7, 5, 9, 7, 7, 7, 3, 7, 0, 0, 0, 0, 0, 0, 10, 0]}, "mean_frequency_cm-1": 240, "mean_frequency_by_element_cm-1": {"Ag": 80, "Se": 283, "O": 399, "F": 226}, "debye_temperature_of_the_mean_frequency_K": 460, "widest_gap_cm-1": 268, "branch_groups": [{"branches": 12, "range_cm-1": [0, 129], "kinetic_energy_percent": {"Ag": 68, "F": 14, "O": 12}}, {"branches": 2, "range_cm-1": [139, 170], "kinetic_energy_percent": {"F": 31, "Ag": 27, "Se": 23, "O": 19}}, {"branches": 6, "range_cm-1": [180, 279], "kinetic_energy_percent": {"F": 71, "O": 15}}, {"branches": 1, "range_cm-1": [286, 304], "kinetic_energy_percent": {"O": 59, "F": 35}}, {"branches": 1, "range_cm-1": [315, 321], "kinetic_energy_percent": {"F": 75, "O": 12, "Se": 11}}, {"branches": 2, "range_cm-1": [347, 359], "kinetic_energy_percent": {"F": 55, "O": 35}}, {"branches": 1, "range_cm-1": [379, 404], "kinetic_energy_percent": {"O": 70, "Se": 22}}, {"branches": 2, "range_cm-1": [417, 426], "kinetic_energy_percent": {"O": 82}}, {"branches": 3, "range_cm-1": [694, 722], "kinetic_energy_percent": {"O": 85, "Se": 15}}], "zero_point_energy_meV_per_atom": 44.6, "vibrational_free_energy_meV_per_atom": {"50 K": 43, "100 K": 38, "200 K": 18, "298 K": -11, "600 K": -142, "1000 K": -372}, "vibrational_entropy_J_per_K_mol_atoms": {"50 K": 6.2, "100 K": 13.4, "200 K": 24.7, "298 K": 32.8, "600 K": 48.8, "1000 K": 61.2}, "isochoric_heat_capacity_J_per_K_mol_atoms": {"50 K": 7.8, "100 K": 13.3, "200 K": 19.0, "298 K": 21.5, "600 K": 23.9, "1000 K": 24.5}, "isochoric_specific_heat_at_298_K_J_per_g_K": 0.424, "mean_on_site_force_constant_N_per_m": {"Ag": 56, "Se": 579, "O": 197, "F": 67}, "rms_displacement_along_one_axis_at_298_K_Å": null, "rms_displacement_along_one_axis_at_0_K_Å": null, "rms_displacement_by_axis_at_298_K_Å": null}, "structure": {"cell": {"a": 5.77, "c": 13.779}, "sites": [["Ag", "3a", 0, 0, 0], ["Ag", "3a", 0, 0, 0.2228], ["Ag", "3a", 0, 0, 0.4752], ["Se", "3a", 0, 0, 0.746], ["O", "9b", 0.0413, 0.2844, 0.7965], ["F", "9b", 0.1019, 0.7067, 0.3092]], "relaxed_in": "r²SCAN", "starting_structure": "a calculated one from the Open Quantum Materials Database"}, "ground_state": {"method": "r²SCAN", "program": "dft", "energy_above_hull_meV_per_atom": 86, "magnetic_order": "none"}, "notes_on_the_results": {"notes": ["The zone's boundary is listed only where a wave doubles the cell. The softest mode there has 58% of its kinetic energy on Ag, 25% on F and 16% on O.", "A mode at Γ or on the zone's boundary is too soft, beside the calculation's noise, to be sure of its frequency or that it's real, so the displacements are unsettled and may be far off, and the sums at 50 to 200 K are less sure than the rest.", "It's calculated as a metal, without LO–TO splitting, so if the real crystal has a gap, the top of each band of modes may be too low."]}, "run_times": {"this_property": ["r²SCAN single point (10 atoms, 8×8×8 k-mesh): 39 s on 4 vCPUs (Intel Xeon).", "r²SCAN single point, 165 runs: from 16 s (10 atoms, 1,296 k-points) to 4.8 min (20 atoms, 648 k-points) on 16 vCPUs, summing to 4.2 h.", "phonopy, phonon spectrum and thermal properties from given force constants (10 atoms): 2 s on 4 vCPUs (AMD EPYC).", "phonopy, phonon density of states from given force constants (10 atoms): 2 s on 4 vCPUs (AMD EPYC).", "phonopy, phonon dispersion from given force constants (10 atoms): 2 s on 4 vCPUs (AMD EPYC).", "Together these used 67 vCPU-hours."]}}